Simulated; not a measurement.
{"formula": "Cu2MgSiS4", "space_group": "Pmn2_1", "property": "a calculation that gave no result", "of": "the paramagnet's gap, local moments and mass enhancement, from its d electrons' repulsion", "method": {"name": "DFT+DMFT, starting from the crystal as relaxed in r²SCAN", "program": "Quantum ESPRESSO 7.5", "settings": {"double_counting": "fixed", "kelvin": 600, "anion_u": true}, "in_general": "Dynamical mean-field theory solves open d shells' density–density repulsion by quantum Monte Carlo, without magnetic order, spin–orbit coupling or correlations between atoms. It starts from DFT, with a fixed U lowering anions' p levels. U is from linear response (±0.5 eV), and J 70% of the atom's. Gaps are mostly within 1 eV of measurement (Fe₂O₃'s is nearly doubled), γ within about threefold. Some Mott insulators stay metallic. Its bands are r²SCAN's, or PBEsol's if that loop fails, lets a d count run away or loses a high spin. In our tests its gaps on r²SCAN's and PBEsol's bands differed by up to about 0.8 eV, either way. On r²SCAN's its γ was lower in 9 of 10 metals, typically by 15%, and so further below measurement in 8. On r²SCAN's bands over a third of the high-spin oxides of Mn, Fe and Co didn't settle, and so got no values. On PBEsol's, the fluoride MnF₂'s gap is 2 to 4 eV too narrow. Quantum ESPRESSO gives the bands and U. TRIQS gives the orbitals and lattice sums, and w2dynamics the Monte Carlo, which TRIQS repeats. Our own scripts run the loop, fit the self-energy, and derive gaps, masses and γ."}, "notes": ["Its times may leave out other runs that it had begun."], "structure": {"cell": {"a": 7.543, "b": 6.406, "c": 6.17}, "sites": [["Cu", "4b", 0.2479, 0.1766, 0], ["Mg", "2a", 0, 0.3439, 0.4897], ["Si", "2a", 0, 0.678, 0.9919], ["S", "2a", 0, 0.3587, 0.889], ["S", "2a", 0, 0.6953, 0.3389], ["S", "4b", 0.2284, 0.8379, 0.8691]], "relaxed_in": "r²SCAN", "starting_structure": "a measured one from the Crystallography Open Database"}, "notes_on_the_results": {"notes": ["In PBEsol without spin, the d shell of Cu has under 0.25 states in the nearest 1.5 eV of the filled bands or of the empty ones. That is this method's cut-off, so it finds no open shell to correlate."]}, "run_times": {"this_calculation": ["Quantum ESPRESSO, PBEsol ground state with its orbital projections (16 atoms): 24 s on 16 vCPUs (AMD EPYC)."]}}